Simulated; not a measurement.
{"formula": "Fe3Pd6Au", "space_group": "P2_1/m", "property": "magnetic ground state among collinear orders", "method": {"name": "r²SCAN", "program": "dft", "known_error": "On metals of V to Ni other than oxides and halides in our tests, it told rightly whether a magnet has a net moment or is an antiferromagnet in 82 of 96, made strong magnets' net moments 14% too large on average, and gave moments to 13 of 22 that have no magnetic order. Its competing phases and elements may have used any of our builds. Put on one zero, their energies agreed within 0.13 meV per atom in nine of ten, but about one magnetic run in fifty ended in another state."}, "notes": ["The moments are spins alone, and a site's is that within a sphere whose radius is about 0.4 of its atom's shortest bond.", "A label such as Fe1 counts that element's sites, in the structure's order.", "The values with spin–orbit coupling rest on a further run, with no atom moved and the spins started along c. All the others leave it out.", "Moments that are too large can reverse the polarisation's sign, as they do in iron.", "r²SCAN puts the magnetic metals Cr, Fe and Co too low in energy beside many of their compounds, so one that has been made can seem unstable, most of all where that element is among its competing phases.", "In our tests r²SCAN made most magnetic metals' net moments too large, a few by over half. A weak moment can be several times too large, and even a large one may not be real."], "caution": "Some of these results are doubtful; see the notes after them.", "values": {"magnetic_order": "ferromagnetic", "kind_of_order_is_decided_in_this_method": true, "net_moment_μB_per_formula_unit": 11.95, "magnetisation_T": 0.95, "site_moments_μB": {"Fe1": 3.44, "Fe2": 3.52, "Fe3": 3.47, "Pd1": 0.31, "Pd2": 0.31, "Pd3": 0.32, "Pd4": 0.21, "Pd5": 0.28, "Pd6": 0.35, "Au": 0.04}, "spin_polarisation_at_fermi_level_percent": -51, "with_spin_orbit": {"sizes_of_spin_moments_μB": {"Fe": 3.48, "Pd": {"from": 0.22, "to": 0.35}}, "net_spin_moment_μB_per_formula_unit": 11.99}, "without_it_on_the_same_k_points": {"sizes_of_spin_moments_μB": {"Fe": 3.48, "Pd": {"from": 0.22, "to": 0.36}}, "net_spin_moment_μB_per_formula_unit": 12.01}, "list_of_orders": [{"order": "parallel spins", "energy_meV_per_magnetic_atom": 0}, {"order": "spins opposed in none of the Fe1–Fe2 pairs at 2.95 Å, none of the Fe1–Fe3 pairs at 2.96 Å, none of the Fe3–Fe3 pairs at 3.41 Å and all of the Fe2–Fe2 pairs at 3.96 Å", "energy_meV_per_magnetic_atom": 11.0}, {"order": "spins opposed in none of the Fe1–Fe2 pairs at 2.95 Å, none of the Fe1–Fe3 pairs at 2.96 Å, all of the Fe3–Fe3 pairs at 3.41 Å and none of the Fe2–Fe2 pairs at 3.96 Å", "energy_meV_per_magnetic_atom": 34}, {"order": "spins opposed in all of the Fe1–Fe2 pairs at 2.95 Å, none of the Fe1–Fe3 pairs at 2.96 Å, none of the Fe3–Fe3 pairs at 3.41 Å and none of the Fe2–Fe2 pairs at 3.96 Å", "energy_meV_per_magnetic_atom": 38}]}, "structure": {"cell": {"a": 7.316, "b": 4.459, "c": 9.837, "beta": 113.93}, "sites": [["Fe", "2e", 0.0747, 0.25, 0.2147], ["Fe", "2e", 0.2867, 0.25, 0.0165], ["Fe", "2e", 0.6676, 0.25, 0.6156], ["Pd", "2e", 0.0647, 0.25, 0.7279], ["Pd", "2e", 0.2887, 0.25, 0.5109], ["Pd", "2e", 0.4546, 0.25, 0.3078], ["Pd", "2e", 0.4785, 0.25, 0.8205], ["Pd", "2e", 0.6868, 0.25, 0.1159], ["Pd", "2e", 0.8874, 0.25, 0.9237], ["Au", "2e", 0.8734, 0.25, 0.4181]], "relaxed_in": "r²SCAN", "starting_structure": "a calculated one from the Alexandria database"}, "ground_state": {"method": "r²SCAN", "program": "dft", "energy_above_hull_meV_per_atom": 40}, "notes_on_the_results": {"notes": ["By their coarse meshes of k-points, the list's energies can be several meV off.", "The polarisation is averaged over about 0.1 eV, and is negative since it favours the minority spin.", "This is the lowest state found from 37 collinear starts. The list's distances and energies, per Fe, are from rougher runs with fewer k-points, on the structure relaxed from parallel spins. With the full k-points, and relaxed only where that promised a gain, the best other state lies 10.8 meV per Fe higher. The list leaves out further states, from +36 up."]}}